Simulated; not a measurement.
{"material": "amorphous Al₁O₁.₂₉N₀.₁₄ on monolayer MoTe₂", "family": "amorphous insulators on monolayer channels", "design": {"channel": "MoTe2", "host": "Al", "guest": null, "share": 0.5, "nitrogen": 0.1}, "what": "one periodic stack of amorphous Al₁O₁.₂₉N₀.₁₄ and monolayer MoTe₂, with two interfaces", "formula": "Al71Mo12H8N11O94Te24", "method": "A stack is periodic, with one perfect trigonal prismatic sheet of 12 formula units between the two faces of a film of the insulator. The film was melted and quenched alone by the learned potential PET-MAD, with every mass set to 25 u, and four hydrogens on each face, which extra anions balance (two H₂O in an oxide). Restraints kept it within 21 Å, the anions apart, and each hydrogen on an anion near its face. That potential, with D3's dispersion, laid the sheet on the film and set the stack's height. Then r²SCAN+rVV10 relaxed its atoms for up to about eight steps at Γ, and r²SCAN at one other k-point lined up the sheet and the film's middle by the potentials at their atoms. The insulator's edges are medians over 6 cells of the glass alone, which PET-MAD quenched and r²SCAN relaxed. They are from PBE0 with 1/ε∞ of exact exchange, in one snapshot of PET-MAD's zero-point and 300 K vibrations. The sheet is cut from the 2H crystal, as r²SCAN+rVV10 relaxes that. Its edges are the free sheet's in HSE06, each moved as spin–orbit coupling moves r²SCAN's. The code is our DFT code, but for the crystal, the spin–orbit shifts and the glass's ε∞, which are VASP's.", "check_against_measurements": {"summary": "This method failed its check, against 20 barriers for holes by photoemission on MoS₂ and WS₂ of one or more layers. A change of insulator was 1.31 eV off (root mean square), where 0.5 was allowed and predicting no change gives 1.28. The values were 1.0 eV off, and the worst, one each of TiO₂ and ZnO, 2.5 eV. Three changes of channel on silica were 0.95 eV off, against 0.57. Six conduction edges by internal photoemission were from 0.4 eV too low to 1.4 eV too high. These figures are from before hydrogen was tethered to the anions in the melt. The channel's gap, which the barrier for electrons subtracts, is unchecked, as are the density, the permittivity and the bonds.", "properties": {}}, "caveats": ["The barriers rest on the dipoles of the film's faces, which the potential and the assumed amount of hydrogen set, and the standard errors leave that out. The potential feels no long-range field, and nothing keeps a film unpolarised. So a stack's barriers are for the film's middle, between faces whose own can differ by 2 eV. An insulator that is grown on a sheet may meet it quite differently, and its screening of the sheet's gap isn't included.", "A stack has a gap if r²SCAN gives it over 0.3 eV at its one k-point. The others are averaged in, and the mean is unsound if they are the majority.", "By our own rule, a cell is partly crystallised if its cations' strongest Bragg peak is over half a perfect crystal's. Glassy ones have 0.15 to 0.4 of it, and some lie between.", "The hybrid's gaps of these glasses can miss those of real films by about 2 eV either way. Silica's is 9.9 eV against a measured 8.9 (Afanas'ev and Stesmans, 2000).", "The quick quench leaves defects in some films, such as molecules of water, or silicon with under four anions."], "this_stack": {"electron_barrier_ev": 1.811, "hole_barrier_ev": 3.295, "r2scan_gap_at_one_k_point_ev": 1.52}, "mean_of_all_stacks": {"electron_barrier_ev": 1.384, "hole_barrier_ev": 3.723, "percent_with_a_gap": 100.0}, "partly_crystallised": false, "strongest_bragg_peak_of_the_cations": 0.183, "closest_pair_across_without_hydrogen": {"atoms": "Te–O", "angstrom": 2.96}, "hydrogens_on_no_anion": 0, "quench_ps": 14.7, "structure_from_learned_potential": {"lattice_angstrom": [[12.271, 0.0, 0.0], [-6.135, 10.627, 0.0], [0.0, 0.0, 26.775]], "sites_fractional": [["Mo", 0.174, 0.6852, 0.0715], ["Te", 0.8407, 0.3502, 0.0031], ["Te", 0.8407, 0.3532, 0.1381], ["Mo", 0.3403, 0.0176, 0.0718], ["Te", 0.0095, 0.6858, 0.0029], ["Te", 0.0063, 0.6836, 0.1377], ["Mo", 0.1746, 0.1845, 0.0717], ["Te", 0.8421, 0.8526, 0.0031], ["Te", 0.84, 0.8506, 0.1373], ["Mo", 0.34, 0.5168, 0.0717], ["Te", 0.0079, 0.1848, 0.0046], ["Te", 0.0066, 0.1846, 0.1383], ["Mo", 0.5081, 0.8523, 0.0715], ["Te", 0.1726, 0.5179, 0.0051], ["Te", 0.1736, 0.518, 0.1386], ["Mo", 0.5062, 0.3506, 0.0713], ["Te", 0.1751, 0.0183, 0.0042], ["Te", 0.1732, 0.017, 0.1384], ["Mo", 0.6744, 0.6862, 0.0694], ["Te", 0.3401, 0.3499, 0.004], ["Te", 0.3409, 0.3511, 0.139], ["Mo", 0.8403, 0.018, 0.071], ["Te", 0.5053, 0.6844, 0.0039], ["Te", 0.5084, 0.6845, 0.1379], ["Mo", 0.6754, 0.1851, 0.0714], ["Te", 0.3408, 0.8515, 0.0043], ["Te", 0.3409, 0.8512, 0.1385], ["Mo", 0.8425, 0.5186, 0.0694], ["Te", 0.5071, 0.1828, 0.0053], ["Te", 0.5086, 0.1852, 0.1385], ["Mo", 0.0077, 0.851, 0.0708], ["Te", 0.6716, 0.5156, 0.0037], ["Te", 0.6773, 0.5216, 0.1351], ["Mo", 0.0065, 0.3516, 0.0715], ["Te", 0.674, 0.018, 0.0041], ["Te", 0.6748, 0.0188, 0.1387], ["O", 0.5666, 0.6124, 0.2717], ["O", 0.2303, 0.1516, 0.7388], ["O", 0.7925, 0.9028, 0.3731], ["O", 0.9314, 0.8376, 0.8728], ["O", 0.8871, 0.6553, 0.4912], ["O", 0.2241, 0.1963, 0.6369], ["Al", 0.9036, 0.9176, 0.6625], ["Al", 0.1927, 0.0345, 0.7877], ["Al", 0.4299, 0.631, 0.5961], ["O", 0.7946, 0.9453, 0.8393], ["Al", 0.9867, 0.5978, 0.4606], ["Al", 0.0732, 0.1358, 0.7377], ["O", 0.435, 0.4222, 0.5062], ["Al", 0.7795, 0.3373, 0.7845], ["O", 0.2043, 0.8185, 0.6813], ["Al", 0.9309, 0.483, 0.7106], ["Al", 0.915, 0.5301, 0.8623], ["O", 0.5429, 0.6678, 0.365], ["O", 0.7584, 0.2706, 0.257], ["O", 0.9677, 0.829, 0.326], ["O", 0.1433, 0.3028, 0.7397], ["O", 0.8306, 0.7653, 0.6258], ["N", 0.0434, 0.3448, 0.4792], ["Al", 0.8218, 0.2701, 0.6046], ["Al", 0.2113, 0.7558, 0.4909], ["Al", 0.0396, 0.5637, 0.577], ["N", 0.9371, 0.6519, 0.6996], ["O", 0.5837, 0.6411, 0.5855], ["O", 0.8393, 0.7657, 0.7863], ["O", 0.9083, 0.1309, 0.4189], ["N", 0.1787, 0.2293, 0.4396], ["O", 0.0697, 0.9335, 0.5208], ["Al", 0.957, 0.9629, 0.5473], ["Al", 0.6372, 0.5104, 0.2862], ["Al", 0.8238, 0.6171, 0.7544], ["Al", 0.4193, 0.3201, 0.3603], ["O", 0.6597, 0.5756, 0.8384], ["N", 0.353, 0.8855, 0.3422], ["O", 0.0464, 0.1071, 0.3455], ["O", 0.7439, 0.8824, 0.6641], ["Al", 0.0707, 0.8089, 0.7112], ["O", 0.8392, 0.3655, 0.6628], ["N", 0.329, 0.1489, 0.3629], ["O", 0.275, 0.0149, 0.4781], ["O", 0.3678, 0.4655, 0.5956], ["O", 0.6836, 0.4704, 0.4292], ["Al", 0.681, 0.9228, 0.7985], ["O", 0.6, 0.9896, 0.6846], ["O", 0.6073, 0.4159, 0.2346], ["Al", 0.4615, 0.8618, 0.5611], ["Al", 0.0875, 0.4065, 0.754], ["O", 0.7904, 0.5731, 0.3115], ["N", 0.0808, 0.383, 0.3566], ["Al", 0.4979, 0.7006, 0.305], ["O", 0.0566, 0.5521, 0.8804], ["O", 0.8156, 0.5726, 0.8977], ["O", 0.4451, 0.3802, 0.4209], ["Al", 0.3853, 0.5505, 0.378], ["Al", 0.4955, 0.9089, 0.4442], ["O", 0.1709, 0.466, 0.8095], ["O", 0.8923, 0.6125, 0.3954], ["Al", 0.8093, 0.5265, 0.5317], ["O", 0.9135, 0.6229, 0.8114], ["Al", 0.4327, 0.7729, 0.7872], ["N", 0.3659, 0.7796, 0.7257], ["Al", 0.3936, 0.6687, 0.4756], ["O", 0.7817, 0.4515, 0.7436], ["O", 0.3717, 0.6622, 0.6508], ["O", 0.1029, 0.5252, 0.7089], ["Al", 0.5298, 0.2483, 0.5627], ["O", 0.9635, 0.3991, 0.578], ["Al", 0.5083, 0.2037, 0.7462], ["O", 0.3893, 0.6924, 0.541], ["N", 0.3103, 0.5199, 0.4396], ["O", 0.79, 0.9135, 0.5583], ["O", 0.5421, 0.9362, 0.7993], ["O", 0.4047, 0.0947, 0.5554], ["Al", 0.5923, 0.0408, 0.747], ["O", 0.4605, 0.2959, 0.7783], ["Al", 0.6669, 0.4467, 0.871], ["Al", 0.2405, 0.9874, 0.5446], ["O", 0.9009, 0.5825, 0.5878], ["Al", 0.1797, 0.1274, 0.39], ["O", 0.8621, 0.4419, 0.4939], ["O", 0.4167, 0.5002, 0.7835], ["O", 0.1861, 0.3917, 0.2506], ["O", 0.4665, 0.0372, 0.4263], ["O", 0.8046, 0.1949, 0.5398], ["O", 0.4348, 0.042, 0.7362], ["Al", 0.9216, 0.343, 0.5136], ["Al", 0.1387, 0.0394, 0.6391], ["Al", 0.2344, 0.831, 0.614], ["Al", 0.3516, 0.3394, 0.6323], ["O", 0.2981, 0.0836, 0.8354], ["Al", 0.8298, 0.6833, 0.8475], ["O", 0.0621, 0.9683, 0.4112], ["O", 0.8257, 0.1519, 0.336], ["O", 0.5383, 0.2511, 0.494], ["O", 0.0449, 0.9269, 0.6881], ["N", 0.3196, 0.6146, 0.3248], ["O", 0.6084, 0.9498, 0.39], ["Al", 0.5806, 0.6102, 0.7882], ["N", 0.2982, 0.5177, 0.8906], ["O", 0.3349, 0.7685, 0.4547], ["Al", 0.5211, 0.9436, 0.3301], ["Al", 0.8479, 0.637, 0.6402], ["Al", 0.7724, 0.0338, 0.3832], ["O", 0.0702, 0.6341, 0.3271], ["O", 0.0927, 0.6102, 0.5146], ["Al", 0.6928, 0.3558, 0.6525], ["O", 0.5585, 0.8552, 0.2911], ["O", 0.4127, 0.3963, 0.6937], ["Al", 0.2362, 0.6565, 0.6801], ["Al", 0.9527, 0.9377, 0.3606], ["Al", 0.735, 0.2251, 0.3185], ["Al", 0.7727, 0.0325, 0.6858], ["O", 0.671, 0.2765, 0.5954], ["O", 0.0427, 0.0293, 0.7914], ["O", 0.9669, 0.1013, 0.5225], ["Al", 0.7915, 0.6323, 0.4403], ["O", 0.5742, 0.7521, 0.788], ["Al", 0.3293, 0.3227, 0.7535], ["O", 0.2771, 0.2947, 0.8248], ["Al", 0.5169, 0.4815, 0.5631], ["O", 0.1073, 0.7705, 0.4498], ["O", 0.3966, 0.8846, 0.6175], ["O", 0.5611, 0.8304, 0.6032], ["O", 0.173, 0.8884, 0.7638], ["O", 0.7719, 0.3857, 0.8457], ["O", 0.9967, 0.0047, 0.6092], ["Al", 0.2178, 0.4381, 0.3116], ["Al", 0.4041, 0.0511, 0.3662], ["Al", 0.9935, 0.4748, 0.3584], ["Al", 0.8371, 0.0799, 0.5629], ["Al", 0.1312, 0.4436, 0.4294], ["Al", 0.6513, 0.7807, 0.4085], ["Al", 0.3077, 0.8902, 0.7343], ["O", 0.733, 0.7274, 0.441], ["O", 0.7468, 0.0439, 0.752], ["O", 0.9286, 0.3696, 0.762], ["O", 0.6568, 0.576, 0.7389], ["Al", 0.9474, 0.684, 0.3343], ["O", 0.0582, 0.5377, 0.4178], ["Al", 0.2975, 0.444, 0.829], ["O", 0.3234, 0.7144, 0.8339], ["N", 0.5112, 0.3262, 0.8862], ["Al", 0.9052, 0.9131, 0.8183], ["Al", 0.9876, 0.2106, 0.3608], ["O", 0.8198, 0.1286, 0.6264], ["O", 0.3388, 0.4093, 0.3412], ["Al", 0.3875, 0.2442, 0.8406], ["O", 0.6441, 0.1995, 0.768], ["Al", 0.0294, 0.1953, 0.4682], ["Al", 0.4773, 0.8402, 0.6628], ["O", 0.5632, 0.2948, 0.6922], ["Al", 0.5757, 0.449, 0.6982], ["Al", 0.552, 0.3948, 0.4712], ["O", 0.5721, 0.1109, 0.3318], ["O", 0.1952, 0.954, 0.6084], ["O", 0.5064, 0.9659, 0.5089], ["Al", 0.1984, 0.5817, 0.8569], ["O", 0.8191, 0.378, 0.3543], ["Al", 0.4443, 0.081, 0.4876], ["O", 0.5445, 0.7847, 0.4539], ["O", 0.2482, 0.8428, 0.5454], ["O", 0.65, 0.4782, 0.5309], ["O", 0.6958, 0.5018, 0.6496], ["O", 0.1568, 0.658, 0.6194], ["Al", 0.6964, 0.7981, 0.6049], ["Al", 0.3199, 0.3724, 0.4581], ["O", 0.4789, 0.3385, 0.5976], ["Al", 0.2475, 0.7207, 0.3335], ["Al", 0.7361, 0.4633, 0.3672], ["O", 0.5777, 0.4027, 0.337], ["O", 0.9387, 0.0608, 0.7], ["Al", 0.1163, 0.9155, 0.4595], ["H", 0.7191, 0.3164, 0.2446], ["H", 0.1356, 0.3055, 0.2408], ["H", 0.5275, 0.3394, 0.2328], ["H", 0.5568, 0.6113, 0.2357], ["H", 0.2617, 0.452, 0.9182], ["H", 0.3801, 0.5888, 0.9044], ["H", 0.5033, 0.268, 0.9147], ["H", 0.9234, 0.8616, 0.9064]]}, "structure_after_r2scan": {"lattice_angstrom": [[12.271, 0.0, 0.0], [-6.135, 10.627, 0.0], [0.0, 0.0, 26.775]], "sites_fractional": [["Mo", 0.1844, 0.7275, 0.0751], ["Te", 0.8494, 0.3928, 0.007], ["Te", 0.8499, 0.3959, 0.1423], ["Mo", 0.3457, 0.0549, 0.0753], ["Te", 0.0171, 0.7269, 0.0073], ["Te", 0.0154, 0.7262, 0.1415], ["Mo", 0.1845, 0.2266, 0.0758], ["Te", 0.8505, 0.8943, 0.0064], ["Te", 0.8487, 0.8929, 0.1418], ["Mo", 0.348, 0.557, 0.0756], ["Te", 0.0175, 0.2278, 0.0085], ["Te", 0.0143, 0.2255, 0.1414], ["Mo", 0.515, 0.8946, 0.075], ["Te", 0.1826, 0.5599, 0.0086], ["Te", 0.1825, 0.5601, 0.1427], ["Mo", 0.5159, 0.3941, 0.0755], ["Te", 0.1828, 0.0602, 0.0077], ["Te", 0.1811, 0.0579, 0.1427], ["Mo", 0.6839, 0.7294, 0.0733], ["Te", 0.3498, 0.3915, 0.0084], ["Te", 0.3509, 0.3928, 0.1436], ["Mo", 0.8479, 0.0581, 0.0744], ["Te", 0.5131, 0.726, 0.0079], ["Te", 0.5166, 0.7265, 0.1414], ["Mo", 0.686, 0.2264, 0.0755], ["Te", 0.3487, 0.8925, 0.007], ["Te", 0.3489, 0.892, 0.1432], ["Mo", 0.8491, 0.5598, 0.0738], ["Te", 0.516, 0.2242, 0.0102], ["Te", 0.5147, 0.2232, 0.1409], ["Mo", 0.0153, 0.8936, 0.0745], ["Te", 0.6807, 0.5591, 0.0073], ["Te", 0.6848, 0.5653, 0.1402], ["Mo", 0.0152, 0.3946, 0.0752], ["Te", 0.6822, 0.0597, 0.0074], ["Te", 0.6833, 0.0593, 0.1428], ["O", 0.5662, 0.6029, 0.2699], ["O", 0.227, 0.142, 0.738], ["O", 0.7915, 0.8951, 0.3728], ["O", 0.9249, 0.8291, 0.8733], ["O", 0.8851, 0.6461, 0.4903], ["O", 0.2227, 0.1882, 0.6353], ["Al", 0.9016, 0.9087, 0.662], ["Al", 0.1904, 0.0251, 0.7871], ["Al", 0.4292, 0.6237, 0.5952], ["O", 0.7929, 0.9401, 0.8385], ["Al", 0.9853, 0.5895, 0.4603], ["Al", 0.0704, 0.1268, 0.7376], ["O", 0.4342, 0.4159, 0.5047], ["Al", 0.7774, 0.3281, 0.7844], ["O", 0.2025, 0.811, 0.6805], ["Al", 0.9276, 0.4742, 0.7104], ["Al", 0.9116, 0.5217, 0.8627], ["O", 0.5428, 0.6596, 0.3633], ["O", 0.7634, 0.2642, 0.2568], ["O", 0.9671, 0.8221, 0.3248], ["O", 0.1416, 0.2941, 0.7393], ["O", 0.8287, 0.7568, 0.6252], ["N", 0.0438, 0.3378, 0.4786], ["Al", 0.8208, 0.2626, 0.6039], ["Al", 0.2099, 0.7473, 0.4906], ["Al", 0.038, 0.5562, 0.5768], ["N", 0.9341, 0.6428, 0.6993], ["O", 0.583, 0.6333, 0.584], ["O", 0.8369, 0.7579, 0.7863], ["O", 0.907, 0.1225, 0.4189], ["N", 0.1772, 0.2214, 0.4382], ["O", 0.0675, 0.9252, 0.5203], ["Al", 0.9554, 0.955, 0.5471], ["Al", 0.6392, 0.5029, 0.2841], ["Al", 0.821, 0.6084, 0.7546], ["Al", 0.4178, 0.3127, 0.3582], ["O", 0.6562, 0.5669, 0.8378], ["N", 0.3533, 0.878, 0.3411], ["O", 0.0449, 0.0985, 0.345], ["O", 0.7419, 0.8741, 0.6634], ["Al", 0.0682, 0.7999, 0.7106], ["O", 0.8361, 0.3579, 0.6619], ["N", 0.3279, 0.1413, 0.3617], ["O", 0.2728, 0.0055, 0.4773], ["O", 0.3678, 0.4581, 0.5947], ["O", 0.6818, 0.4623, 0.4277], ["Al", 0.6788, 0.915, 0.7975], ["O", 0.5981, 0.9804, 0.6838], ["O", 0.617, 0.4114, 0.2322], ["Al", 0.461, 0.854, 0.5603], ["Al", 0.0847, 0.3975, 0.7536], ["O", 0.7911, 0.5658, 0.3104], ["N", 0.0797, 0.376, 0.3564], ["Al", 0.4981, 0.6921, 0.303], ["O", 0.0542, 0.5454, 0.8797], ["O", 0.8112, 0.5632, 0.8978], ["O", 0.4435, 0.3727, 0.4191], ["Al", 0.3849, 0.5424, 0.3763], ["Al", 0.4927, 0.9001, 0.4426], ["O", 0.1661, 0.4553, 0.8094], ["O", 0.8909, 0.6056, 0.3943], ["Al", 0.8072, 0.5177, 0.5311], ["O", 0.9098, 0.6147, 0.8117], ["Al", 0.4307, 0.7641, 0.786], ["N", 0.364, 0.7713, 0.7246], ["Al", 0.3919, 0.6602, 0.4744], ["O", 0.7797, 0.4431, 0.744], ["O", 0.3698, 0.6531, 0.65], ["O", 0.1007, 0.5174, 0.7087], ["Al", 0.5281, 0.2402, 0.5613], ["O", 0.9627, 0.3918, 0.5775], ["Al", 0.506, 0.1954, 0.7454], ["O", 0.388, 0.6846, 0.5398], ["N", 0.3089, 0.512, 0.4378], ["O", 0.7886, 0.9063, 0.5579], ["O", 0.5398, 0.9277, 0.798], ["O", 0.404, 0.0862, 0.5541], ["Al", 0.5902, 0.0329, 0.746], ["O", 0.458, 0.2881, 0.7772], ["Al", 0.6643, 0.4378, 0.8705], ["Al", 0.2392, 0.9798, 0.5439], ["O", 0.899, 0.5743, 0.5872], ["Al", 0.1785, 0.1186, 0.389], ["O", 0.8609, 0.4338, 0.4934], ["O", 0.4128, 0.4917, 0.7833], ["O", 0.1791, 0.3826, 0.2501], ["O", 0.4641, 0.0289, 0.4252], ["O", 0.8049, 0.188, 0.5392], ["O", 0.4328, 0.0337, 0.7348], ["Al", 0.9219, 0.336, 0.513], ["Al", 0.1375, 0.0313, 0.6387], ["Al", 0.2338, 0.8235, 0.6133], ["Al", 0.3501, 0.3312, 0.6313], ["O", 0.2979, 0.0754, 0.834], ["Al", 0.8259, 0.6744, 0.8481], ["O", 0.0606, 0.9591, 0.4103], ["O", 0.8255, 0.1443, 0.3358], ["O", 0.5356, 0.2431, 0.4925], ["O", 0.0432, 0.9184, 0.6874], ["N", 0.3201, 0.6074, 0.3236], ["O", 0.6078, 0.9433, 0.3894], ["Al", 0.577, 0.601, 0.7877], ["N", 0.2912, 0.5062, 0.8911], ["O", 0.3323, 0.7597, 0.4535], ["Al", 0.5214, 0.9366, 0.3287], ["Al", 0.8451, 0.6281, 0.6398], ["Al", 0.7717, 0.0263, 0.3829], ["O", 0.0693, 0.6263, 0.3261], ["O", 0.091, 0.6021, 0.5143], ["Al", 0.6893, 0.3468, 0.6512], ["O", 0.5594, 0.8475, 0.2906], ["O", 0.4101, 0.3873, 0.693], ["Al", 0.2351, 0.6481, 0.6796], ["Al", 0.9516, 0.9299, 0.3597], ["Al", 0.735, 0.2174, 0.318], ["Al", 0.771, 0.0244, 0.6852], ["O", 0.6694, 0.2684, 0.5939], ["O", 0.0405, 0.0204, 0.7913], ["O", 0.966, 0.0937, 0.5223], ["Al", 0.79, 0.6239, 0.4394], ["O", 0.5729, 0.7442, 0.7869], ["Al", 0.3256, 0.3139, 0.7529], ["O", 0.2741, 0.2854, 0.824], ["Al", 0.5153, 0.4737, 0.562], ["O", 0.1057, 0.7615, 0.4495], ["O", 0.3956, 0.8761, 0.6167], ["O", 0.5589, 0.8206, 0.6024], ["O", 0.1706, 0.8791, 0.7631], ["O", 0.7694, 0.3766, 0.8455], ["O", 0.9954, 0.9964, 0.609], ["Al", 0.2157, 0.4306, 0.3106], ["Al", 0.4026, 0.0429, 0.3648], ["Al", 0.9921, 0.4672, 0.3576], ["Al", 0.8361, 0.0725, 0.5624], ["Al", 0.1299, 0.4365, 0.4285], ["Al", 0.6499, 0.7721, 0.4071], ["Al", 0.3056, 0.8817, 0.7335], ["O", 0.7297, 0.7176, 0.4403], ["O", 0.7451, 0.0365, 0.7512], ["O", 0.9256, 0.3594, 0.761], ["O", 0.6538, 0.5673, 0.7385], ["Al", 0.9472, 0.6771, 0.3332], ["O", 0.0553, 0.5292, 0.4172], ["Al", 0.2932, 0.4342, 0.829], ["O", 0.322, 0.7026, 0.8325], ["N", 0.509, 0.3171, 0.8857], ["Al", 0.902, 0.9049, 0.8183], ["Al", 0.9878, 0.2032, 0.3609], ["O", 0.8181, 0.1206, 0.6259], ["O", 0.3369, 0.4014, 0.3392], ["Al", 0.3855, 0.236, 0.8399], ["O", 0.6417, 0.1909, 0.7672], ["Al", 0.0292, 0.1879, 0.468], ["Al", 0.4755, 0.8313, 0.6621], ["O", 0.5607, 0.2859, 0.6912], ["Al", 0.573, 0.4398, 0.698], ["Al", 0.5502, 0.3873, 0.4696], ["O", 0.5722, 0.1036, 0.3305], ["O", 0.1949, 0.9467, 0.6077], ["O", 0.5048, 0.9571, 0.5076], ["Al", 0.1951, 0.5727, 0.8565], ["O", 0.818, 0.3701, 0.3536], ["Al", 0.4424, 0.0724, 0.4865], ["O", 0.5422, 0.7757, 0.4522], ["O", 0.2467, 0.8349, 0.5447], ["O", 0.6483, 0.4701, 0.5296], ["O", 0.6931, 0.4933, 0.6492], ["O", 0.1557, 0.6502, 0.6188], ["Al", 0.6949, 0.7895, 0.6041], ["Al", 0.3183, 0.3649, 0.4567], ["O", 0.4772, 0.3299, 0.5962], ["Al", 0.2484, 0.7134, 0.3319], ["Al", 0.7351, 0.4563, 0.3658], ["O", 0.5771, 0.395, 0.3349], ["O", 0.9365, 0.0516, 0.6997], ["Al", 0.1139, 0.9061, 0.459], ["H", 0.7393, 0.3228, 0.2444], ["H", 0.0998, 0.314, 0.2392], ["H", 0.5524, 0.3243, 0.2348], ["H", 0.5582, 0.6026, 0.2337], ["H", 0.25, 0.4399, 0.9182], ["H", 0.373, 0.575, 0.906], ["H", 0.5035, 0.2563, 0.9126], ["H", 0.9211, 0.8548, 0.907]]}, "definitions": "The barrier for holes is the channel's valence edge less the insulator's, and that for electrons is the insulator's conduction edge less the channel's. By our own rule, the glass's valence edge passes over one filled level for every 20 anions, which in oxides usually puts it 0.2 to 0.7 eV under the highest, and with nitrogen can put it further. Its conduction edge passes over up to as many empty levels that are spread over fewer than ten atoms.", "run_times": ["r²SCAN and HSE06 on the channel in our DFT code, 2 runs (3 to 12 atoms): 17 to 235 s each on 16 vCPUs (AMD EPYC, Intel Xeon).", "melt, quench and vibrations of the glass with PET-MAD, 6 runs (124 atoms): 1,336 to 3,092 s each on 4 vCPUs (AMD EPYC, Intel Xeon).", "r²SCAN relaxation of the glass in our DFT code, 6 runs (124 atoms): 96 to 401 s each on 16 vCPUs (AMD EPYC, Intel Xeon).", "levels of the glass in our DFT code, once with HSE06 and twice with dielectric-dependent PBE0, 6 runs (124 atoms): 102 to 258 s each on 16 vCPUs (AMD EPYC, Intel Xeon).", "melt and quench of the film with PET-MAD, 16 runs (184 atoms): 1,417 to 3,741 s each on 4 vCPUs (AMD EPYC, Intel Xeon).", "relaxation of the sheet on the film with PET-MAD and D3, 16 runs (220 atoms): 373 to 1,086 s each on 4 vCPUs (AMD EPYC, Intel Xeon).", "r²SCAN+rVV10 relaxation of the stack in our DFT code, 16 runs (220 atoms): 95 to 338 s each on 16 vCPUs (AMD EPYC, Intel Xeon)."]}